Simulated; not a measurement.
{"series": "Permittivity and gap: rutile TiO₂ with n times 1 Be for Ti and 1 O vacancy, in the lowest arrangement found, stress-free", "what_changes": "the share", "about": "These values are gathered from the members' own records, and the series may have further members that aren't given here. A pair of members is compared in the methods that have both. The methods disagree on it if two put it in opposite orders, each by more than any stated margin, and it's otherwise too close to tell if one is within that margin. Signs are counted likewise. A percentage is null where the mean size is within the margin. Agreement between methods doesn't show that they're right.", "quantities": [{"quantity": "1000 over the mean static permittivity", "methods_and_checks": [{"for": ["n = 0"], "about": "DFT in VASP at 0 K, in small ordered cells, from structures that the learned potential PET-MAD proposed. Each functional has its own relaxations. A ferroelectric cell's permittivity is that of one frozen domain. So a dopant or strain that makes it more polar can lower it here, and yet raise it at room temperature, by bringing the Curie point nearer. No such permittivity has a check against measurements. Of the checks against measurements that bear on such cells, r²SCAN+rVV10 passed 1 and missed 2, as the members' records say. Undoped rutile TiO₂ is much too soft here. Its permittivity in r²SCAN+rVV10 is about 270 along a and 440 along c, against a measured 90 and 167 at room temperature, and 115 and 251 at 4 K (Samara and Peercy). So it probably turns polar too readily with strain or dopants. In PBEsol even the stress-free crystal distorts, by its vibration at (½, ½, ¼), which the real one doesn't."}, {"for": ["n = 1 in 16 formula units, Ti₁₅BeO₃₁", "n = 1 in 12 formula units, Ti₁₁BeO₂₃", "n = 1 in 8 formula units, Ti₇BeO₁₅"], "about": "DFT in VASP at 0 K, in small ordered cells, from structures that the learned potential PET-MAD proposed. Each functional has its own relaxations. A ferroelectric cell's permittivity is that of one frozen domain. So a dopant or strain that makes it more polar can lower it here, and yet raise it at room temperature, by bringing the Curie point nearer. No such permittivity has a check against measurements. Of the checks against measurements that bear on such cells, r²SCAN+rVV10 passed 1 and missed 3, as the members' records say. It missed the check of changes with doping and alloying. A doped cell is one arrangement in one shape of cell, either of which can decide the sign of a change. Undoped rutile TiO₂ is much too soft here. Its permittivity in r²SCAN+rVV10 is about 270 along a and 440 along c, against a measured 90 and 167 at room temperature, and 115 and 251 at 4 K (Samara and Peercy). So it probably turns polar too readily with strain or dopants. In PBEsol even the stress-free crystal distorts, by its vibration at (½, ½, ¼), which the real one doesn't."}], "members": [{"member": "n = 0", "note": "Its own record lists a doubt.", "r²SCAN+rVV10": 3.1, "PBEsol": 2.1, "LDA": 4.1}, {"member": "n = 1 in 16 formula units, Ti₁₅BeO₃₁", "note": "By formal charges, its ions' shifts give a polarisation in µC/cm² of 11.6 in r²SCAN+rVV10, 12.9 in PBEsol and 11.7 in the LDA. Its own record lists a doubt.", "r²SCAN+rVV10": 7.8, "PBEsol": 6.5, "LDA": 9.1}, {"member": "n = 1 in 12 formula units, Ti₁₁BeO₂₃", "note": "By formal charges, its ions' shifts give a polarisation in µC/cm² of 12.9 in r²SCAN+rVV10, 14.7 in PBEsol and 11.4 in the LDA. Its own record lists a doubt.", "r²SCAN+rVV10": 8.2, "PBEsol": 6.6, "LDA": 9.5}, {"member": "n = 1 in 8 formula units, Ti₇BeO₁₅", "note": "By formal charges, its ions' shifts give a polarisation in µC/cm² of 22.5 in r²SCAN+rVV10, 23.1 in PBEsol and 21.5 in the LDA. Its own record lists a doubt.", "r²SCAN+rVV10": 20.5, "PBEsol": 18.6, "LDA": 21.2}], "agreement": {"margin": 0.4, "all methods": {"on_each_member's_sign": {"agree": 4, "disagree": 0}, "on_each_pair's_order": {"agree": 5, "disagree": 0, "too_close_to_tell": 1}}, "PBEsol against r²SCAN+rVV10": {"on_each_member's_sign": {"agree": 4, "disagree": 0}, "on_each_pair's_order": {"agree": 5, "disagree": 0, "too_close_to_tell": 1}, "mean_difference": -1.45, "mean_absolute_difference_as_percent_of_the_mean_size": 14.6, "mean_absolute_difference_in_changes_between_members_as_percent_of_their_mean_size": 5.7}, "LDA against r²SCAN+rVV10": {"on_each_member's_sign": {"agree": 4, "disagree": 0}, "on_each_pair's_order": {"agree": 5, "disagree": 0, "too_close_to_tell": 1}, "mean_difference": 1.07, "mean_absolute_difference_as_percent_of_the_mean_size": 10.9, "mean_absolute_difference_in_changes_between_members_as_percent_of_their_mean_size": 4.0}}}, {"quantity": "the permittivity between fields of ±1 MV/cm along the most polarisable axis", "methods_and_checks": [{"for": ["n = 0"], "about": "DFT in VASP at 0 K, in small ordered cells, from structures that the learned potential PET-MAD proposed. Each functional has its own relaxations. Of the checks against measurements that bear on such cells, r²SCAN+rVV10 passed none and missed 1, as the members' records say."}, {"for": ["n = 1 in 16 formula units, Ti₁₅BeO₃₁", "n = 1 in 12 formula units, Ti₁₁BeO₂₃", "n = 1 in 8 formula units, Ti₇BeO₁₅"], "about": "DFT in VASP at 0 K, in small ordered cells, from structures that the learned potential PET-MAD proposed. Each functional has its own relaxations. Of the checks against measurements that bear on such cells, r²SCAN+rVV10 passed none and missed 1, as the members' records say. A doped cell is one arrangement in one shape of cell, either of which can decide the sign of a change."}], "members": [{"member": "n = 0", "note": "Its own record lists a doubt.", "r²SCAN+rVV10": 304.0, "PBEsol": 415.0, "LDA": 272.0}, {"member": "n = 1 in 16 formula units, Ti₁₅BeO₃₁", "note": "Its own record lists a doubt.", "r²SCAN+rVV10": 160.0, "PBEsol": 203.0, "LDA": 147.0}, {"member": "n = 1 in 12 formula units, Ti₁₁BeO₂₃", "note": "Its own record lists a doubt.", "r²SCAN+rVV10": 150.0, "PBEsol": 189.0, "LDA": 139.0}, {"member": "n = 1 in 8 formula units, Ti₇BeO₁₅", "note": "Its own record lists a doubt.", "r²SCAN+rVV10": 52.7, "PBEsol": 59.4, "LDA": 51.4}], "agreement": {"margin": 8.2, "all methods": {"on_each_member's_sign": {"agree": 4, "disagree": 0}, "on_each_pair's_order": {"agree": 5, "disagree": 0, "too_close_to_tell": 1}}, "PBEsol against r²SCAN+rVV10": {"on_each_member's_sign": {"agree": 4, "disagree": 0}, "on_each_pair's_order": {"agree": 6, "disagree": 0}, "mean_difference": 49.9, "mean_absolute_difference_as_percent_of_the_mean_size": 30.0, "mean_absolute_difference_in_changes_between_members_as_percent_of_their_mean_size": 41.5}, "LDA against r²SCAN+rVV10": {"on_each_member's_sign": {"agree": 4, "disagree": 0}, "on_each_pair's_order": {"agree": 5, "disagree": 0, "too_close_to_tell": 1}, "mean_difference": -14.3, "mean_absolute_difference_as_percent_of_the_mean_size": 8.6, "mean_absolute_difference_in_changes_between_members_as_percent_of_their_mean_size": 12.3}}}, {"quantity": "the gap, in eV", "methods_and_checks": [{"for": ["n = 0"], "about": "DFT in VASP at 0 K, in small ordered cells, from structures that the learned potential PET-MAD proposed. Each functional has its own relaxations, but for the hybrids and any G₀W₀, which are on the r²SCAN+rVV10 structures. Of the checks against measurements that bear on such cells, HSE06 passed 1 and missed none, as the members' records say."}, {"for": ["n = 1 in 16 formula units, Ti₁₅BeO₃₁", "n = 1 in 12 formula units, Ti₁₁BeO₂₃", "n = 1 in 8 formula units, Ti₇BeO₁₅"], "about": "DFT in VASP at 0 K, in small ordered cells, from structures that the learned potential PET-MAD proposed. Each functional has its own relaxations, but for the hybrids and any G₀W₀, which are on the r²SCAN+rVV10 structures. Of the checks against measurements that bear on such cells, HSE06 passed 1 and missed none, as the members' records say. A doped cell is one arrangement in one shape of cell, either of which can decide the sign of a change."}], "members": [{"member": "n = 0", "note": "Its own record lists a doubt.", "r²SCAN+rVV10": 2.21, "PBEsol": 1.87, "LDA": 1.84, "HSE06": 3.4, "dielectric-dependent hybrid": 3.0, "G₀W₀": 3.56}, {"member": "n = 1 in 16 formula units, Ti₁₅BeO₃₁", "note": "Its own record lists a doubt.", "r²SCAN+rVV10": 2.4, "PBEsol": 2.06, "LDA": 2.02, "HSE06": 3.6, "dielectric-dependent hybrid": 3.36}, {"member": "n = 1 in 12 formula units, Ti₁₁BeO₂₃", "note": "Its own record lists a doubt.", "r²SCAN+rVV10": 2.41, "PBEsol": 2.06, "LDA": 2.0, "HSE06": 3.61, "dielectric-dependent hybrid": 3.4}, {"member": "n = 1 in 8 formula units, Ti₇BeO₁₅", "note": "Its own record lists a doubt.", "r²SCAN+rVV10": 2.75, "PBEsol": 2.38, "LDA": 2.34, "HSE06": 3.96, "dielectric-dependent hybrid": 3.87}], "agreement": {"margin": 0.02, "all methods": {"on_each_member's_sign": {"agree": 4, "disagree": 0}, "on_each_pair's_order": {"agree": 5, "disagree": 0, "too_close_to_tell": 1}}, "PBEsol against r²SCAN+rVV10": {"on_each_member's_sign": {"agree": 4, "disagree": 0}, "on_each_pair's_order": {"agree": 5, "disagree": 0, "too_close_to_tell": 1}, "mean_difference": -0.35, "mean_absolute_difference_as_percent_of_the_mean_size": 14.3, "mean_absolute_difference_in_changes_between_members_as_percent_of_their_mean_size": 6.1}, "LDA against r²SCAN+rVV10": {"on_each_member's_sign": {"agree": 4, "disagree": 0}, "on_each_pair's_order": {"agree": 5, "disagree": 0, "too_close_to_tell": 1}, "mean_difference": -0.393, "mean_absolute_difference_as_percent_of_the_mean_size": 16.1, "mean_absolute_difference_in_changes_between_members_as_percent_of_their_mean_size": 9.2}, "HSE06 against r²SCAN+rVV10": {"on_each_member's_sign": {"agree": 4, "disagree": 0}, "on_each_pair's_order": {"agree": 5, "disagree": 0, "too_close_to_tell": 1}, "mean_difference": 1.2, "mean_absolute_difference_as_percent_of_the_mean_size": 49.1, "mean_absolute_difference_in_changes_between_members_as_percent_of_their_mean_size": 3.7}, "dielectric-dependent hybrid against r²SCAN+rVV10": {"on_each_member's_sign": {"agree": 4, "disagree": 0}, "on_each_pair's_order": {"agree": 5, "disagree": 0, "too_close_to_tell": 1}, "mean_difference": 0.965, "mean_absolute_difference_as_percent_of_the_mean_size": 39.5, "mean_absolute_difference_in_changes_between_members_as_percent_of_their_mean_size": 62.6}}}]}